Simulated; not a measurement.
{"formula": "Ni2CrTi3(PO4)6", "space_group": "R3", "property": "electric field gradients and quadrupole couplings", "method": {"name": "r²SCAN+U (U = 2.4 eV on Ni, 1 eV on Cr and 1.4 eV on Ti)", "program": "our DFT code", "known_error": "In our tests on 74 crystals, none a known magnet or with a U, 83 quadrupole couplings lay typically 10% from the measured ones, but small ones can be far off, and in four salts with nearly degenerate d orbitals Fe's Mössbauer splittings were mostly 1.6 to 3 times too large."}, "notes": ["The gradients are for atoms at rest. Vzz is the tensor's principal value of largest size. A coupling is the size of eQVzz/h, for the isotope's tabulated quadrupole moment Q (Stone, IAEA, INDC(NDS)-0833, 2021). A site's number counts its element's sites in the structure's order.", "The gradients are those of the magnetic state, whose order, uneven filling of the orbitals or slight distortion can give a site a gradient or an asymmetry that the structure's symmetry forbids. Where it makes a site's atoms differ, the largest is given. An NQR line leaves out the hyperfine field of that order, which would split it.", "The remaining notes are on the crystal's structure and ground state.", "In our tests on oxides, the gap in r²SCAN with a U missed measured ones by 0.5 eV on average, and was about as often too wide as too narrow.", "r²SCAN+U can choose the wrong magnetic order, or give one to a crystal that really has none."], "caution": "Some of these results are doubtful; see the notes after them.", "values": {"sites": {"Ni1": {"Vzz_1e21_V_per_m2": 0.116, "asymmetry": 0.0, "isotope": "61Ni", "quadrupole_coupling_size_MHz": 0.455, "highest_NQR_line_MHz": 0.228}, "Ni2": {"Vzz_1e21_V_per_m2": 0.181, "asymmetry": 0.0, "isotope": "61Ni", "quadrupole_coupling_size_MHz": 0.709, "highest_NQR_line_MHz": 0.354}, "Cr": {"Vzz_1e21_V_per_m2": 0.66, "asymmetry": 0.0, "isotope": "53Cr", "quadrupole_coupling_size_MHz": 2.39, "highest_NQR_line_MHz": 1.19}, "Ti1": {"Vzz_1e21_V_per_m2": -0.3, "asymmetry": 0.0, "Vzz_axis": "along c", "isotope": "49Ti", "quadrupole_coupling_size_MHz": 1.81, "highest_NQR_line_MHz": 0.387}, "Ti2": {"Vzz_1e21_V_per_m2": -7.9, "asymmetry": 0.0, "Vzz_axis": "along c", "isotope": "49Ti", "quadrupole_coupling_size_MHz": 47.2, "highest_NQR_line_MHz": 10.1}, "Ti3": {"Vzz_1e21_V_per_m2": 0.39, "asymmetry": 0.0, "Vzz_axis": "along c", "isotope": "49Ti", "quadrupole_coupling_size_MHz": 2.34, "highest_NQR_line_MHz": 0.502}, "P1": {"Vzz_1e21_V_per_m2": -2.39, "asymmetry": 0.5}, "P2": {"Vzz_1e21_V_per_m2": -2.13, "asymmetry": 0.48}, "O1": {"Vzz_1e21_V_per_m2": 9.35, "asymmetry": 0.02, "isotope": "17O", "quadrupole_coupling_size_MHz": 5.79, "highest_NQR_line_MHz": 1.74}, "O2": {"Vzz_1e21_V_per_m2": 9.57, "asymmetry": 0.03, "isotope": "17O", "quadrupole_coupling_size_MHz": 5.92, "highest_NQR_line_MHz": 1.78}, "O3": {"Vzz_1e21_V_per_m2": 9.71, "asymmetry": 0.71, "isotope": "17O", "quadrupole_coupling_size_MHz": 6.01, "highest_NQR_line_MHz": 1.67}, "O4": {"Vzz_1e21_V_per_m2": 10.1, "asymmetry": 0.52, "isotope": "17O", "quadrupole_coupling_size_MHz": 6.25, "highest_NQR_line_MHz": 1.79}, "O5": {"Vzz_1e21_V_per_m2": 10.8, "asymmetry": 0.17, "isotope": "17O", "quadrupole_coupling_size_MHz": 6.68, "highest_NQR_line_MHz": 1.99}, "O6": {"Vzz_1e21_V_per_m2": 9.75, "asymmetry": 0.04, "isotope": "17O", "quadrupole_coupling_size_MHz": 6.03, "highest_NQR_line_MHz": 1.81}, "O7": {"Vzz_1e21_V_per_m2": 9.67, "asymmetry": 0.75, "isotope": "17O", "quadrupole_coupling_size_MHz": 5.98, "highest_NQR_line_MHz": 1.65}, "O8": {"Vzz_1e21_V_per_m2": 9.9, "asymmetry": 0.82, "isotope": "17O", "quadrupole_coupling_size_MHz": 6.13, "highest_NQR_line_MHz": 1.67}}}, "structure": {"cell": {"a": 8.557, "c": 20.362}, "sites": [["Ni", "3a", 0, 0, -0.0002], ["Ni", "3a", 0, 0, 0.4987], ["Cr", "3a", 0, 0, 0.6388], ["Ti", "3a", 0, 0, 0.1448], ["Ti", "3a", 0, 0, 0.3579], ["Ti", "3a", 0, 0, 0.8545], ["P", "9b", 0.0037, 0.2946, 0.7476], ["P", "9b", 0.001, 0.7022, 0.2508], ["O", "9b", 0.0056, 0.8001, 0.3127], ["O", "9b", 0.0184, 0.1967, 0.8088], ["O", "9b", 0.0114, 0.8338, 0.9231], ["O", "9b", 0.0218, 0.1901, 0.4261], ["O", "9b", 0.1364, 0.4717, 0.3528], ["O", "9b", 0.1481, 0.677, 0.857], ["O", "9b", 0.1698, 0.4878, 0.7424], ["O", "9b", 0.1688, 0.6837, 0.2393]], "relaxed_in": "r²SCAN+U (U = 2.4 eV on Ni, 1 eV on Cr and 1.4 eV on Ti)", "starting_structure": "a calculated one from the Materials Project"}, "ground_state": {"method": "r²SCAN+U", "program": "our DFT code", "energy_above_hull_meV_per_atom": 16, "magnetic_order": "ferrimagnetic", "kind_of_order_is_decided_in_this_method": false}, "notes_on_the_results": {"notes": ["The gradient at Ni1 and Ni2 is less sure than the known error says. In our repeats of gradients over 0.3 × 10²¹ V/m² that passed our other checks, our DFT code's and VASP's sizes differed by over a quarter at 17 of 48 sites of Ni and 12 of 44 of Ir, against 4% of all others.", "Where the asymmetry is near 1, Vzz's sign and axis say little.", "The remaining notes are on the crystal's structure and ground state.", "The lowest calculated mixture of competing phases rests on the fitted energy of Ni, with which that metal's compounds are usually off by 0.1 eV for each of its atoms, and seldom by over 0.3. Alloys and other metal-rich compounds of Ni are left out in r²SCAN+U, and one of them might lower the mixture.", "The magnetic order is undecided, since the lowest states are too close to rank with confidence.", "The gap depends on the order: in r²SCAN+U and on the same k-points, another state, with opposed spins and no net moment, has a gap that is 0.05 eV wider.", "The electrons with a U may settle in several states, and this is the lowest that a search found in this cell."]}, "run_times": {"this_property": ["Our DFT code, r²SCAN+U single point with electric field gradients (36 atoms, 98 k-points, spin-polarised): 68 s on 16 vCPUs (AMD EPYC)."]}}